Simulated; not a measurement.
{"formula": "Y5Pb3", "space_group": "P6_3/mcm", "property": "relaxed structure and ground state", "method": {"name": "HSEsol", "program": "dft", "in_general": "The crystal is relaxed with density functional theory in a plane-wave PAW code, using HSEsol, a hybrid of PBEsol with a quarter of exact exchange at short range, with spin. DFT starts from a learned potential's guess (PET-MAD or PET-OMat) where that lies near the starting structure, and from the starting structure too where the guess goes far. A few collinear magnetic orders are tried wherever a moment survives, and the relaxation keeps the starting symmetry unless such an order lowers it. All this is at 0 K, for perfectly ordered crystals, without zero-point energy, spin–orbit coupling, a Hubbard U or long-range dispersion forces. Here r²SCAN relaxes each crystal first and searches its magnetic orders. HSEsol then relaxes it again on a coarser k-mesh, and its energy is corrected to the usual mesh by the change that r²SCAN shows between the two. In HSE06, where we tested it, that leaves an error of about 2 meV per atom in an insulator, and up to 20 in a metal. Where both functionals give a crystal no moments and a gap of over 0.15 eV, and r²SCAN shows that the coarser mesh displaces its structure, that is corrected in the same way.", "caveats": ["HSEsol keeps HSE06's screening length, which HSE06's authors chose partly by its agreement with 13 solids' measured band gaps."]}, "notes": ["HSEsol began from r²SCAN's result, and ran on a coarser k-mesh. Its energy is corrected to the usual mesh by the change that r²SCAN shows between the two, which in a metal leaves it uncertain by 5 to 20 meV per atom."], "values": {"volume_Å3_per_atom": 28.45, "density_g_per_cm3": 7.78, "formation_energy_eV_per_atom": -0.787, "band_gap_eV": 0.0, "magnetic_order": "none"}, "structure": {"cell": {"a": 8.94, "c": 6.576}, "sites": [["Y", "4d", "1/3", "2/3", 0], ["Y", "6g", 0.2388, 0, 0.25], ["Pb", "6g", 0.6059, 0, 0.25]], "relaxed_in": "HSEsol", "starting_structure": "a calculated one from the Materials Project", "before_relaxation": {"space_group": "P6_3/mcm", "cell": {"a": 9.034, "c": 6.658}, "sites": [["Y", "4d", "1/3", "2/3", 0], ["Y", "6g", 0.2389, 0, 0.25], ["Pb", "6g", 0.6065, 0, 0.25]]}}, "notes_on_the_results": {"notes": ["Relaxed Y₅Pb₃: space group P6_3/mcm, 16 atoms in the primitive cell, 28.45 Å³ per atom, 7.78 g/cm³", "Neighbours: Y1 has 6 Pb at 3.20 Å and 8 Y (2 at 3.29 and 6 at 3.85 Å). Y2 has 5 Pb (2 at 3.07, 1 at 3.28 and 2 at 3.57 Å) and 10 Y (2 at 3.70, 4 at 3.85 and 4 at 3.92 Å). Pb has 9 Y at 3.07 to 3.57 Å. The shortest Pb–Pb distance is 3.79 Å.", "Formation energy: −0.787 eV per atom, from hcp Y (space group P6_3/mmc, ferromagnetic in the lowest state that our search found in HSEsol, unlike the real metal) and fcc Pb (space group Fm-3m).", "Magnetism: no moments. r²SCAN gives moments, which didn't survive in HSEsol. Weak ones can be lost as a run starts, so that isn't certain.", "r²SCAN had relaxed the crystal to 29.42 Å³ per atom.", "Band gap (HSEsol): none, so it is a metal."]}, "run_times": {"this_calculation": ["r²SCAN single point, 9 runs (16 atoms): from 8 s (96 k-points, light settings) to 3.4 min (96 k-points, spin-polarised, light settings) on 4 vCPUs, summing to 9.9 min.", "r²SCAN single point, 5 runs: from 9 s (16 atoms, 288 k-points) to 1.7 min (32 atoms, 48 k-points, spin-polarised, light settings) on 16 vCPUs, summing to 3.5 min.", "r²SCAN relaxation (16 atoms, 96 k-points, 4 steps): 12 s on 16 vCPUs (Intel Xeon).", "HSEsol single point, 3 runs (16 atoms, 36 k-points): from 2.9 min to 3.7 min (spin-polarised) on 16 vCPUs (AMD EPYC), summing to 9.7 min.", "HSEsol relaxation (16 atoms, 36 k-points, 5 steps): 6.1 min on 16 vCPUs (AMD EPYC).", "Together these used 5.8 vCPU-hours."]}}